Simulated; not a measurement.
{"formula": "LaSc5Ir4", "space_group": "P4/mmm", "property": "orbital make-up of the electronic states", "method": {"name": "r²SCAN, with Löwdin's projections of the states", "program": "our DFT code", "known_error": "In our tests on 61 crystals, our DFT code and VASP agreed within 0.05 eV on a centre and 1 point on a share nine times in ten, but another choice of orbitals often changes a share by 10 to 60% of itself, and typically moves a centre by 0.1 eV, or by 0.3 for an early metal's d and 0.7 for a metal's p."}, "notes": ["Our DFT code projects the states on free atoms' orbitals, made orthogonal by Löwdin's method, and our own script averages over energy, so counts and shares are approximate.", "A shell's centre is the mean energy of the middle 80% of its filled states, over all its element's atoms, and its marks are the means around their 10% and 90% points. Its count includes its share of the bonds, so a formally empty shell has one too.", "Energies are from the Fermi level, and states are counted down to −12 eV, or −17 for La 5d and Sc 3d. A shell may have gaps between its marks, so its centre is a mean and needn't be a level. Weight in a distant band can pull a mark far out, and the centre too.", "Densities of states are of both spins, and are converged to about 5%, except beside narrow peaks and in dips. Those at the Fermi level are averaged over about 0.1 eV, so beside a steep edge they take in its tail.", "The rest of the states lies in shells that aren't named, such as most elements' outer s, or in no orbital, as between the atoms. Most metals' empty p shells aren't projected on, so their neighbours' counts and shares take in part of that weight.", "The d shells of La and Sc are wide enough to take in part of the neighbours' states, so their weight in the filled states and at the Fermi level can be too high.", "The f shell of La is empty in the free atom, so its count is mixed in from other states, and its weight in the filled states and at the Fermi level depends much on the projection.", "These states are calculated without spin–orbit coupling, which would split Ir 5d."], "values": {"filled_shells": {"La 5d": {"electrons_per_atom": 2.7, "centre_eV": -1.08, "lower_mark_eV": -2.7, "upper_mark_eV": -0.2}, "La 4f": {"electrons_per_atom": 0.1, "centre_eV": -0.65, "lower_mark_eV": -1.7, "upper_mark_eV": -0.1}, "Sc 3d": {"electrons_per_atom": 1.8, "centre_eV": -2.77, "lower_mark_eV": -4.8, "upper_mark_eV": -0.7}, "Ir 5d": {"electrons_per_atom": 8.1, "centre_eV": -3.21, "lower_mark_eV": -4.5, "upper_mark_eV": -1.9}}, "states_at_the_fermi_level_per_eV_per_atom": 0.33, "mean_states_per_eV_per_atom_in_ranges_from_the_fermi_level": {"−1.5 to 0 eV": 0.49, "−0.3 to 0 eV": 0.38, "0 to 0.3 eV": 0.5, "0 to 1.5 eV": 0.92}, "shares_at_the_fermi_level_percent": {"Sc 3d": 29, "La 5d": 28, "Ir 5d": 20, "La 4f": 4, "the rest": 20}, "states_at_the_fermi_level_per_eV_per_atom_of_its_element": {"La 5d": 0.93, "La 4f": 0.12, "Sc 3d": 0.19, "Ir 5d": 0.16}}, "structure": {"cell": {"a": 3.205, "c": 18.775}, "sites": [["La", "1a", 0, 0, 0], ["Sc", "1d", 0.5, 0.5, 0.5], ["Sc", "2h", 0.5, 0.5, 0.1553], ["Sc", "2h", 0.5, 0.5, 0.3272], ["Ir", "2g", 0, 0, 0.2377], ["Ir", "2g", 0, 0, 0.4132]], "relaxed_in": "r²SCAN", "starting_structure": "a calculated one from the Alexandria database"}, "ground_state": {"method": "r²SCAN", "program": "our DFT code", "energy_above_hull_meV_per_atom": 41, "magnetic_order": "none"}, "notes_on_the_results": {"notes": ["Within 1.5 eV of the Fermi level the density of states, per eV and atom and averaged over about 0.1 eV, is highest (1.24) at +1.10 eV. Within 1.5 eV of the Fermi level it is lowest (0.31) at −0.05 eV."]}, "run_times": {"this_property": ["Our DFT code, r²SCAN single point with density of states (10 atoms, 363 k-points, 1,600-point k-mesh for the density of states): 19 s on 16 vCPUs (AMD EPYC)."]}}